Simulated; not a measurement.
{"formula": "K6H2I3Br", "space_group": "C2/m", "property": "relaxed structure and formation energy", "method": {"name": "r²SCAN+rVV10", "program": "dft"}, "notes": ["A learned potential took the relaxation's first steps, and DFT finished it. No distortion of lower symmetry was looked for, except any that an order of spins or orbitals brings, so the crystal may be unstable against one.", "The values with spin–orbit coupling rest on a further run, with no atom moved. All the others leave it out.", "The hull is built from a list of measured and predicted phases of these elements, in the same method. Most of those were relaxed by a learned potential and then loosely by DFT, which in a few left the potential's cell as it was.", "A label such as K1 counts that element's sites, in the structure's order.", "The formation energy is relative to bcc K, H₂ molecules, solid I₂ and solid Br₂.", "Our list of phases has no other structure of this formula, so none was compared.", "The gap in r²SCAN+rVV10 is typically 20 to 30% too narrow, by our tests."], "values": {"formation_energy_eV_per_atom": -1.231, "energy_above_hull_meV_per_atom": 48, "cohesive_energy_eV_per_atom": 2.57, "band_gap_eV": 4.17, "gap_is_direct": false, "least_direct_gap_eV": 4.31, "density_g_per_cm3": 2.75, "volume_Å3_per_atom": 35.1, "magnetic_order": "none", "formation_energy_with_spin_orbit_eV_per_atom": -1.223, "band_gap_with_spin_orbit_eV": 4.17, "least_direct_gap_with_spin_orbit_eV": 4.3, "dimensions_of_bonding": 3, "is_polar": false, "nearest_neighbours_Å": {"K–H": 3.04, "K–Br": 3.24, "K–I": 3.36}, "neighbours": {"K1": "2 H at 3.04 Å, 1 Br at 3.24 Å and 3 I (1 at 3.36 and 2 at 3.47 Å) [KH₂BrI₃ octahedron, uneven bonds, angles 79 to 99°]", "K2": "2 H at 3.05 and 3.08 Å, 1 Br at 3.25 Å and 3 I (1 at 3.38 and 2 at 3.50 Å) [KH₂BrI₃ octahedron, uneven bonds, angles 82 to 97°]", "H": "6 K (2 at 3.04, 2 at 3.05 and 2 at 3.08 Å)", "I1": "6 K (2 at 3.36 and 4 at 3.50 Å)", "I2": "6 K (2 at 3.38, 2 at 3.47 and 2 at 3.50 Å)", "Br": "6 K (2 at 3.24 and 4 at 3.25 Å)"}, "shortest_distances_of_other_pairs_Å": {"K–K": 3.94}, "lowest_mixture_of_other_formulas": [{"formula": "KI", "space_group": "Fm-3m", "share_of_atoms": 0.5, "formation_energy_eV_per_atom": -1.693, "structure_is_from": "the Materials Project"}, {"formula": "KH", "space_group": "Fm-3m", "share_of_atoms": 0.333, "formation_energy_eV_per_atom": -0.309, "structure_is_from": "the Materials Project"}, {"formula": "KBr", "space_group": "Fm-3m", "share_of_atoms": 0.167, "formation_energy_eV_per_atom": -1.979, "structure_is_from": "the Materials Project"}], "energy_above_that_mixture_meV_per_atom": 48}, "structure": {"cell": {"a": 8.002, "b": 13.816, "c": 8.079, "beta": 109.4}, "sites": [["K", "4i", 0.2167, 0, 0.2077], ["K", "8j", 0.2462, 0.3237, 0.2151], ["H", "4g", 0, 0.167, 0], ["I", "2c", 0, 0, 0.5], ["I", "4h", 0, 0.3402, 0.5], ["Br", "2b", 0, 0.5, 0]], "relaxed_in": "r²SCAN+rVV10", "before_relaxation": {"source": "a calculated one from the Alexandria database", "space_group": "C2/m", "cell": {"a": 8.128, "b": 14.043, "c": 8.251, "beta": 109.27}, "sites": [["K", "4i", 0.2183, 0, 0.2111], ["K", "8j", 0.2471, 0.3239, 0.2163], ["H", "4g", 0, 0.1669, 0], ["I", "2c", 0, 0, 0.5], ["I", "4h", 0, 0.339, 0.5], ["Br", "2b", 0, 0.5, 0]]}}, "notes_on_the_results": {"notes": ["No moments survive from a start with parallel spins.", "The band gap is indirect, from the zone-boundary point k = (0, 0, 0.5) to a point near k = (0.65, 0, −0.05). The least direct gap lies at a point near k = (0.59, 0, 0). Here k is in the reciprocal axes of the conventional cell."], "on_the_method": {"known_error": "On compounds with a large volume per atom in our tests, it missed measured formation enthalpies by 0.06 eV per atom and volumes by 1.7% on average. Its competing phases and elements may have used any of our builds. Put on one zero, their energies agreed within 0.13 meV per atom in nine of ten, but about one magnetic run in fifty ended in another state."}}, "run_times": {"relaxation_and_ground_state": ["The learned potential PET-MAD, first guess at the structure, which DFT may not use (12 atoms): 10 s on 4 vCPUs (Intel Xeon).", "r²SCAN+rVV10 single point, 2 runs (12 atoms): 9 s (16 k-points) and 22 s (3×3×3 k-mesh, spin-polarised) on 4 vCPUs (Intel Xeon).", "r²SCAN+rVV10 relaxation, 2 runs (12 atoms): 9 s (3×3×3 k-mesh, 5 steps) and 15 s (96 k-points, 2 steps) on 16 vCPUs (Intel Xeon).", "r²SCAN+rVV10 single point with band energies, 2 runs (12 atoms, 3×3×3 k-mesh): 9 s (bands at 35 k-points) and 10 s (bands at 81 k-points) on 16 vCPUs.", "r²SCAN+rVV10+SOC single point with band energies (12 atoms, 16 k-points, bands at 13 k-points): 10 s on 16 vCPUs (AMD EPYC).", "Together these used 17 vCPU-minutes."]}}